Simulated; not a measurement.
{"formula": "C2H8BiGeNS4", "space_group": "P2_1", "property": "vacancy", "of": {"defect": "Ge vacancy", "charge": 0}, "method": {"name": "r²SCAN+rVV10 supercell, relaxed in a fixed cell", "program": "dft", "known_error": "In 25 pure metals the vacancy's energy was 0.3 eV from the measured one on average and up to 1.1 eV off, and five vacancies other than O's in compounds with a gap were 0.2 to 1.1 eV too low; no alloy or metallic compound was checked, and of magnetic compounds only two oxides, whose O vacancies were 0.3 and 0.9 eV too high."}, "notes": ["Only the neutral defect was calculated, though in a crystal with a gap a charged one may cost less.", "The values leave out spin–orbit coupling.", "The remaining notes are on the crystal's structure and ground state.", "Without spin–orbit coupling, the gap in r²SCAN+rVV10 of a compound of Pb, Bi or Po can be far wider than the real one, as it is in PbTe and Bi₂Te₃.", "With spin–orbit coupling a gap in r²SCAN+rVV10 is usually too narrow, so it needn't be nearer the real one than the gap without."], "structure": {"cell": {"a": 6.663, "b": 6.853, "c": 10.616, "beta": 106.26}, "sites": [["N", "2a", 0.1873, -0.0084, 0.3591], ["H", "2a", -0.0143, 0.1968, 0.4054], ["H", "2a", 0.033, 0.4556, 0.5349], ["H", "2a", 0.1404, 0.5113, 0.7052], ["H", "2a", 0.1743, 0.8492, 0.3222], ["H", "2a", 0.2176, 0.0811, 0.2882], ["H", "2a", 0.3656, 0.1456, 0.5241], ["H", "2a", 0.3506, 0.8899, 0.5471], ["H", "2a", 0.5104, -0.0158, 0.4507], ["Bi", "2a", 0.2644, 0.0789, 0.958], ["Ge", "2a", 0.2843, 0.5006, 0.1564], ["C", "2a", 0.0152, 0.5421, 0.617], ["C", "2a", 0.3664, 1.0033, 0.4786], ["S", "2a", 0.073, 0.5396, 0.2798], ["S", "2a", 0.0939, 0.4411, 0.9493], ["S", "2a", 0.4827, 0.2393, 0.1978], ["S", "2a", 0.4888, 0.7587, 0.1698]], "relaxed_in": "r²SCAN+rVV10", "starting_structure": "a calculated one from the Materials Project"}, "values": {"formation_energy_with_its_atom_put_in_its_element_eV": null, "element_as": null, "change_of_net_moment_muB": null}, "ground_state": {"method": "r²SCAN+rVV10", "program": "dft", "energy_above_hull_meV_per_atom": 24, "magnetic_order": "none"}, "notes_on_the_results": {"notes": ["Its energy isn't settled. Of the 99 atoms over 5.1 Å away, it moves 15 by more than the 0.5 Å that is allowed. The largest such move is H's 1.36 Å, so the supercell may be too small for it, or the crystal unstable. In a supercell of 136 atoms that repeats every 12.8 Å, the calculation gave 2.58 eV for the vacancy, against Ge (space group Fd-3m). The vacancy is set against the supercell relaxed without it, which lies 0.02 eV under the undistorted crystal. A lone vacancy's energy in this crystal may be very different, so nothing here counts as a value. A learned potential (PET-OMat) gave DFT its first guess. Four further starting structures for DFT had a new bond between two of the vacancy's anions. Those gave no clearly lower form."]}, "run_times": {"this_property": ["The learned potential PET-OMat, relaxations of a supercell with a vacancy (135 atoms, 1 defect position): 11 min on 16 vCPUs (AMD EPYC).", "r²SCAN+rVV10 relaxation in a fixed cell, 7 runs (4 k-points): from 61 s (136 atoms, 13 steps) to 2.5 min (135 atoms, 23 steps) on 16 vCPUs (AMD EPYC), summing to 13 min.", "r²SCAN+rVV10 single point, 17 runs: from 14 s (34 atoms, 48 k-points) to 57 s (135 atoms, 4 k-points, spin-polarised) on 16 vCPUs, summing to 11 min.", "r²SCAN+rVV10 single point (34 atoms, 16 k-points): 18 s on 4 vCPUs (AMD EPYC).", "Together these used 9.4 vCPU-hours.", "Its runs, timed or not, include those on the perfect crystal, but not any shared ones behind its element's energy."]}}